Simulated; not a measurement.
{"formula": "K2CaMnBr6", "space_group": "R-3", "property": "altermagnetism and spin splitting", "method": {"name": "r²SCAN+U+rVV10 (U = 1.7 eV on Mn)", "program": "dft", "known_error": "Its classing of a given order agreed with a second analysis for all 137 antiferromagnets in our tests, so it is as sure as the calculated order and structure."}, "notes": ["In the calculated order, spins are opposed in all of the Mn–Mn pairs at 7.55 Å and in none at 7.71 Å. The real crystal's pattern can be another.", "The remaining notes are on the crystal's structure and ground state.", "In our tests on five chlorides and bromides, the gap in r²SCAN with a U was up to 1.5 eV too narrow.", "r²SCAN+U+rVV10 can choose the wrong magnetic order, or give one to a crystal that really has none."], "values": {"is_altermagnet": false, "largest_spin_moment_within_a_sphere_μB": 4.56}, "structure": {"cell": {"a": 7.709, "c": 18.293}, "sites": [["K", "6c", 0, 0, 0.2649], ["Ca", "3a", 0, 0, 0], ["Mn", "3b", 0, 0, 0.5], ["Br", "18f", 0.0145, 0.4259, 0.2491]], "relaxed_in": "r²SCAN+U+rVV10 (U = 1.7 eV on Mn)", "starting_structure": "a calculated one from the Alexandria database"}, "ground_state": {"method": "r²SCAN+U+rVV10", "program": "dft", "energy_above_hull_meV_per_atom": 38, "magnetic_order": "antiferromagnetic"}, "notes_on_the_results": {"notes": ["It isn't an altermagnet, since a translation takes one spin's atoms to the other's, which makes the two spins' bands the same at every k-point. None of the orders that were searched is one.", "The remaining notes are on the crystal's structure and ground state.", "The spins lie 7.5 Å or more apart and hardly couple, so they would be paramagnetic at all but the lowest temperatures."]}}